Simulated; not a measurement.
{"fragment": "SiCl4", "formula": "SiCl4", "covered_by": "acac*, 5 in the cell, or 3.4 a nm²", "abbreviations": {"acac": "acetylacetonate, C5H7O2"}, "face": "CoSi₂(111)", "about": "Part of a network of reactions for the thermal atomic layer deposition of CoSi2 on itself. The slab was cut from the crystal at rev-vdW-DF2's lattice (a = 5.349 Å), and is 10.7 Å thick, with its lowest 50% of atoms held and Si outermost. In rev-vdW-DF2 it had the lowest surface energy of 18 endings of 9 low-index faces that aren't polar, each in its smallest cell, at chemical potentials midway between those of the film's equilibria with its two neighbouring solids. In rev-vdW-DF2's tests of this slab with Cl, CO and an adatom, a finer k-mesh than the energies' moved an energy of adsorption by up to 0.02 eV (1.6%), a wider cell (where the site was the same) by 0.01 eV (1.2%), and more held layers by 0.09 eV (7.5%), where the percentages are of those energies' mean size.", "method": "Plane-wave PAW DFT in our DFT code. rev-vdW-DF2 made the structures and vibrations, from starts that learned potentials proposed, and r²SCAN+rVV10, optB88-vdW and RPBE are single points on those structures. optB88-vdW is close kin to rev-vdW-DF2, so their agreement shows little. RPBE has no dispersion, so it binds large fragments too weakly, to the slab and to each other. A star marks what is adsorbed. Energies are electronic, with no zero-point energy unless they say so. PET-MAD ran with D3 dispersion. The slab is Co48Si96, with its lowest 72 atoms held, in a cell of 1.49 nm² by 32.5 Å, with a dipole correction. Its k-mesh is 2×2 shifted for structures and 3×3 shifted for energies, which are extrapolated from a Gaussian smearing of 0.2 eV. Each energy had a search for lower electronic states. rev-vdW-DF2's also tested for a magnet, and the other methods have spin only where it found one. In a bond or a structure the slab's atoms are marked (s) and the layer's (l), and z is from the slab's highest atom under the layer alone. Atoms count as bonded within 1.22 times the sum of their covalent radii plus 0.1 Å, and hollows of different stacking aren't told apart. Wavenumbers are with the slab held still, so by the reduced mass the stretch of a bond to one of its atoms is too low, by up to about half where that atom is much the lighter. The layer is held still too, so the stretch of a heavy atom's bond to one of its light atoms can be several times too low. The layer's copies are spectators, and whatever the equation names is added to them. Every structure has that same count, which stay whole on the slab but are arranged anew, and its energy is taken against the layer alone, as its own search arranged it, which needn't be the lowest way. What is added can squeeze the spectators into the rest of a small cell, which can cost more than on a wide face at this coverage. Only a metal atom that is added, bare or in a complex, may bond to spectators, and not if one of its ligands is their like. Any other bond to one counts as another species, and so as another step. Whether such a layer would form, or last at a process's temperature, isn't tested here.", "the_layer_alone_in_rev-vdW-DF2": {"copies_by_their_bonds": {"O to 1 Si (×2)": 5}}, "known_errors": ["Against 9 binding energies of H, O and small molecules on Ru, Rh and Ir, derived from measurements, the mean absolute error was 0.33 eV (29% of the mean size) in rev-vdW-DF2, 0.49 (43%) in r²SCAN+rVV10, 0.33 (29%) in optB88-vdW and 0.29 (25%) in RPBE. In rev-vdW-DF2, all of them were too strong. RPBE's error is mostly that of NH₃ and two alkanes, which it binds too weakly or not at all. In rev-vdW-DF2, 7 differences between them of over 0.2 eV (0.61 on average) were 25% off, and 100% had the right sign. So rev-vdW-DF2 missed our pass mark (0.2 eV and 25%, with differences under 50% off and 85% right in sign). Trends between faces are barely tested. No measured case had a halogen, a precursor or a large ligand, or was on Mo or a compound.", "That check is of clean faces. Among spectators only two values were checked, water's binding among O on Ru and CO's barrier to burning among O on Rh (with 0.44 of a layer, against the measured 0.5), and the mean absolute error was 0.18 eV (20% of the mean size) in rev-vdW-DF2, 0.33 (37%) in r²SCAN+rVV10, 0.18 (21%) in optB88-vdW and 0.27 (30%) in RPBE. These are too few for a pass.", "A lower arrangement may exist. A fragment that is no step's reactant has seldom had such a start.", "Of 161 random states and tops on covered faces, a search twice as long from another seed found one lower by over 0.1 eV for 29 (18%), by 1.12 eV at most, and only a higher one for 25. It found one for 1 of the 2 that had none.", "In 14 random cases with no spin in the narrower cells, VASP's r²SCAN+rVV10 gave the saddles' heights over their two ends within 0.008 eV of this program's on average (1.0% of their mean size), and 0.04 eV at worst."], "search": "The learned potential PET-MAD relaxed 56 starts, and then 32 changes to the lowest. The starts brought the free molecule down onto the layer or into a hole in it, or took its poses from the clean face, so a lower form may lie behind a barrier. Some were set aside, as one of the slab's atoms left its site (1 start); a spectator rose out of contact with the slab (1 start); two spectators came within bonding distance (1 start). Another learned potential relaxed the lowest again. DFT relaxed 4 of the proposed structures.", "reaction": "SiCl4(g) → SiCl4*", "its_energy_eV": {"covered": {"rev-vdW-DF2": -0.34, "r²SCAN+rVV10": -0.36, "optB88-vdW": -0.5, "RPBE": 0.18, "range": "0.68 eV, 197% of their mean size (0.16 eV without RPBE)", "signs": "differ, but only by RPBE's"}, "clean": {"rev-vdW-DF2": -0.4, "r²SCAN+rVV10": -0.42, "optB88-vdW": -0.51, "RPBE": 0.22}}, "rise_from_the_clean_face_eV": {"rev-vdW-DF2": 0.06, "r²SCAN+rVV10": 0.05, "optB88-vdW": 0.01, "RPBE": -0.04, "range": "0.10 eV, of values near zero (0.05 eV without RPBE)", "signs": "differ, but only by RPBE's"}, "in_rev-vdW-DF2": {"bonded": "it lies clear of the slab", "bonded_on_the_clean_face": "no bond to the slab", "bonds_to_the_slab_Å": "none, and the nearest contact is 6.28 Å", "own_bonds_Å": {"Cl1–Si2": 2.04, "Si2–Cl3": 2.04, "Si2–Cl4": 2.04, "Si2–Cl5": 2.04}, "bader_charge_e": -0.02, "bader_charges_e": {"Cl1": -0.72, "Si2": 2.86, "Cl3": -0.72, "Cl4": -0.72, "Cl5": -0.72}, "work_function_eV": {"the_layer_alone": 2.52, "with_it": 2.6}, "wavenumbers_cm-1": "10 16 30 33 35 36 139 140 203 203 204 343 577 582 587", "to_the_nearest_spectators_Å": ["Cl5–H(l) 2.93", "Cl3–H(l) 3.04", "Cl5–H(l) 3.08"], "structure_Å": "Cl1 0.00 0.00 5.90; Si2 1.86 0.05 6.73; Cl3 2.93 -1.58 6.13; Cl4 1.70 0.05 8.76; Cl5 2.83 1.75 6.13; H(l) 4.05 0.43 3.82; H(l) 1.28 -3.18 4.15; H(l) 0.84 2.95 4.11"}, "notes": ["Some of the clean face's values are from a cell of another width."], "doubts": ["Some of these results are doubtful; see the notes after them."], "notes_on_the_results": {"doubts": ["SiCl4*, with the layer, moves an atom of the slab by about 0.93 Å, so it doesn't simply lie on the face as that was cut."]}, "run_times": ["a search for a fragment's layers with the learned potential PET-MAD (270 atoms): 12,859 s on 16 vCPUs (AMD EPYC).", "anneals by molecular dynamics, and relaxations with a learned potential, and not DFT (214 atoms): 112 s on one shared H100.", "relaxations with a learned potential, and not DFT, 2 runs (214 to 219 atoms): 3 to 5 s each on one shared H100.", "rev-vdW-DF2 relaxation of a slab in our DFT code, 9 runs (214 to 219 atoms): 672 to 1,638 s each on 16 vCPUs (AMD EPYC, Intel Xeon).", "rev-vdW-DF2 single point on a slab in our DFT code, with a search for lower electronic states, 3 runs (214 to 219 atoms): 589 to 626 s each on 32 vCPUs (AMD EPYC, Intel Xeon).", "a search for a fragment's poses with the learned potential PET-MAD (149 atoms): 877 s on 16 vCPUs (Intel Xeon).", "a search for a fragment's poses among spectators with the learned potential PET-MAD (219 atoms): 1,231 s on 16 vCPUs (AMD EPYC).", "r²SCAN+rVV10 single point on a slab in our DFT code, with a search for lower electronic states, 3 runs (214 to 219 atoms): 288 to 505 s each on 32 vCPUs (AMD EPYC).", "optB88-vdW single point on a slab in our DFT code, with a search for lower electronic states, 3 runs (214 to 219 atoms): 90 to 109 s each on 32 vCPUs (AMD EPYC, Intel Xeon).", "RPBE single point on a slab in our DFT code, with a search for lower electronic states, 3 runs (214 to 219 atoms): 63 to 138 s each on 32 vCPUs (AMD EPYC, Intel Xeon).", "rev-vdW-DF2 single point on a slab in our DFT code, with a search for lower electronic states, 2 runs (214 atoms): 65 to 251 s each on 16 vCPUs (AMD EPYC, Intel Xeon).", "rev-vdW-DF2 force constants of an adsorbate by finite differences in our DFT code (219 atoms): 1,071 s on 16 vCPUs (AMD EPYC)."]}